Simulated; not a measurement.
{"formula": "Rb6H4Se", "space_group": "Cmcm", "property": "band gap", "method": {"name": "HSE06, without phonons or spin–orbit coupling, but for the values that name the coupling", "program": "dft", "known_error": "In our tests on 150 semiconductors to which it gave 1 to 4 eV, HSE06 missed the measured gap by 0.3 eV on average, and was up to about 1 eV too narrow in ionic ones."}, "notes": ["Coordinates of k are in the reciprocal axes of the conventional cell."], "structure": {"cell": {"a": 4.517, "b": 13.592, "c": 21.398}, "sites": [["Rb", "4a", 0, 0, 0], ["Rb", "4c", 0, 0.1609, 0.25], ["Rb", "8f", 0, 0.2689, 0.587], ["Rb", "8f", 0, 0.4522, 0.1577], ["H", "8f", 0, 0.0932, 0.1223], ["H", "8f", 0, 0.3623, 0.0383], ["Se", "4c", 0, 0.8371, 0.25]], "relaxed_in": "r²SCAN+rVV10", "starting_structure": "a calculated one from the Alexandria database"}, "values": {"band_gap_eV": 3.09, "gap_type": "indirect, but nearly direct", "valence_top_at": "zone-boundary point k = (0, 1, 0)", "conduction_bottom_at": "Γ", "least_direct_gap_eV": 3.11, "least_direct_gap_at": "Γ", "band_gap_with_spin_orbit_eV": 3.07}, "ground_state": {"method": "r²SCAN+rVV10", "program": "dft", "energy_above_hull_meV_per_atom": 30, "band_gap_eV": 2.52, "magnetic_order": "none"}, "notes_on_the_results": {"notes": ["The gap with spin–orbit coupling is HSE06's, less the 0.02 eV that the coupling takes from the gap in r²SCAN on this structure."]}, "run_times": {"this_property": ["HSE06 single point with band energies (22 atoms, 20 k-points, bands at 4 k-points): 39 s on 32 vCPUs (Intel Xeon).", "r²SCAN single point (22 atoms, 20 k-points): 24 s on 4 vCPUs (Intel Xeon).", "r²SCAN single point (22 atoms, 96 k-points): 14 s on 16 vCPUs (Intel Xeon).", "r²SCAN single point with band energies, 2 runs (22 atoms, 20 k-points): 12 s (bands at 18 k-points) and 15 s (bands at 43 k-points) on 16 vCPUs (Intel Xeon).", "r²SCAN+SOC single point with band energies (22 atoms, 20 k-points, with a search for the band edges over many further k-points): 62 s on 16 vCPUs (Intel Xeon).", "Together these used 50 vCPU-minutes.", "Of these, the runs added for a study of the band edges with spin–orbit coupling (methods run: r²SCAN, r²SCAN+SOC) used 29 vCPU-minutes.", "A calculation may also rest on runs that weren't added for it."]}}